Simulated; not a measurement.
{"material": "amorphous Si₅₀B₂₅Li₂₅ oxide", "nominal_atomic_percent": {"B": 10.0, "Li": 10.0, "O": 60.0, "Si": 20.0}, "how_its_cells_were_made": "The learned potential PET-MAD-S 1.6 cooled 6 melts of about 100 atoms (starting temperature 3900 to 4300 K) at 110 to 120 K/ps, with its pressure corrected to DFT's, to 45% of their starting temperature, and then to 300 K in a few ps. VASP, in r²SCAN+rVV10 without spin, then relaxed each glass's atoms and volume at 0 K. Springs kept the hot anions from pairing. So fast a quench leaves more disorder than a real glass has, and the composition may really crystallise or unmix.", "cell": "Number 5 of 6. One cell's values scatter about the glass's.", "atoms_in_the_cell": {"B": 10, "Li": 10, "O": 60, "Si": 20}, "structure": {"method": "A learned potential's quench, last relaxed in r²SCAN+rVV10 by our DFT code.", "cubic_cell_side_angstrom": 10.631, "positions_angstrom": {"B": [[1.24, 0.62, 4.34], [9.85, 6.45, 8.67], [8.44, 2.25, 9.01], [5.06, 6.56, 8.5], [4.86, 2.66, 9.7], [1.5, 9.02, 0.79], [3.59, 7.14, 6.69], [6.01, 4.81, 10.11], [6.96, 10.07, 1.43], [8.3, 2.67, 6.58]], "Li": [[10.01, 0.03, 2.08], [7.23, 5.86, 8.29], [3.73, 1.96, 5.12], [3.21, 5.09, 4.76], [2.69, 7.35, 9.94], [3.26, 1.87, 2.53], [5.23, 3.66, 2.89], [5.69, 6.5, 4.62], [4.26, 3.53, 7.17], [10.17, 10.32, 6.0]], "O": [[1.3, 8.8, 10.01], [2.74, 6.26, 2.72], [0.03, 2.03, 1.56], [6.08, 7.52, 8.59], [2.74, 0.39, 8.31], [3.46, 3.78, 2.29], [9.16, 4.23, 1.23], [4.22, 6.38, 5.8], [5.87, 3.38, 10.21], [7.35, 6.96, 1.47], [5.37, 5.58, 0.49], [5.9, 5.38, 3.15], [5.36, 2.01, 3.86], [3.04, 8.61, 3.77], [4.9, 9.83, 7.82], [8.13, 9.51, 2.0], [2.7, 8.33, 1.08], [0.14, 4.37, 6.28], [2.18, 1.44, 4.05], [0.77, 7.62, 4.84], [9.05, 5.84, 7.71], [2.62, 1.17, 0.98], [3.68, 3.3, 9.28], [6.83, 10.49, 4.77], [0.61, 0.94, 9.82], [7.5, 9.78, 8.21], [0.97, 2.16, 7.42], [9.18, 3.34, 9.35], [9.34, 9.4, 9.94], [9.19, 6.18, 5.15], [5.01, 1.34, 9.37], [2.59, 5.38, 0.18], [9.53, 7.55, 2.98], [1.72, 4.63, 8.31], [6.1, 0.13, 2.2], [7.89, 2.15, 7.76], [6.81, 9.9, 0.09], [7.09, 7.98, 3.83], [0.7, 9.6, 1.62], [8.14, 3.99, 6.23], [8.32, 1.19, 9.85], [10.4, 7.64, 8.3], [4.52, 1.71, 6.81], [4.92, 7.61, 2.13], [0.93, 4.59, 2.16], [1.37, 10.11, 5.2], [5.41, 5.28, 8.74], [8.94, 1.81, 5.73], [8.01, 1.53, 3.26], [10.44, 0.72, 4.04], [9.02, 8.86, 5.26], [7.44, 5.16, 10.0], [9.83, 3.33, 3.64], [9.92, 5.87, 9.89], [2.73, 3.76, 6.02], [3.81, 6.97, 8.11], [0.27, 10.16, 7.85], [6.56, 8.37, 6.27], [2.71, 8.17, 6.41], [1.31, 3.24, 10.46]], "Si": [[0.02, 9.05, 9.07], [1.28, 1.73, 0.47], [2.49, 4.91, 1.82], [2.37, 4.16, 9.72], [3.35, 7.75, 2.44], [6.48, 0.96, 3.57], [5.87, 6.28, 1.84], [10.35, 3.55, 2.1], [7.37, 9.02, 5.04], [2.03, 8.64, 5.03], [9.35, 5.07, 6.29], [8.91, 4.62, 10.32], [4.31, 0.72, 8.01], [7.99, 10.25, 9.67], [9.83, 7.54, 4.57], [1.21, 0.84, 8.33], [6.2, 8.93, 7.76], [9.31, 1.9, 4.14], [1.46, 3.69, 6.96], [8.05, 7.96, 2.48]]}}, "density": {"method": "The volume that VASP's r²SCAN+rVV10 gave after the learned potential's quench.", "known_error": "It was 4% from the measured density (root mean square) in 45 oxide glasses and dense films.", "g_per_cm3": 2.35}, "thermal_conductivity": {"method": "Calculated by the harmonic theory of Allen and Feldman, in r²SCAN+rVV10 without spin, by our plane-wave PAW DFT code. That relaxed the cell's atoms again at its volume, to 0.003 eV/Å, and found its force constants by perturbation theory, at 500 eV and Γ. They were interpolated to 4×4×4 wavevectors, with the long-ranged forces of the Born charges. A mode's diffusivity sums its couplings to the others by the heat flux, and we gave that sum's delta function a Gaussian's standard deviation of 1.6 meV, which is four spacings of the lower half of the modes. The modes have Bose–Einstein statistics, and the structure is frozen at every temperature. Anharmonicity, the long free paths of sound waves, any electrons' heat and a film's interfaces are left out.", "known_error": "It usually reads low, and it failed its check on films. For about 55 bulk oxide glasses at room temperature, it gave a median 0.8 of the measured value, and 0.65 to 1.1 for eight in ten. About a quarter of those were measured as diffusivities, which we multiplied by our own heat capacities. For 19 oxide and nitride films the median was 0.8 too, but that range was 0.5 to 1.6, and it predicted the changes between one laboratory's films no better than assuming none. In–Zn and In–Ga–Zn oxides read 0.45 to 0.75, and no oxide of Hf or Zr could be checked. Other temperatures are nearly unchecked, and the cold values can be much lower still, as Si₃N₄'s was at 100 K.", "at_300_k_w_per_m_k": 0.869, "along_x_y_and_z_at_300_k_w_per_m_k": [0.86, 0.923, 0.825], "by_temperature_w_per_m_k": {"100 K": 0.413, "150 K": 0.586, "200 K": 0.71, "250 K": 0.8, "300 K": 0.869, "400 K": 0.965, "500 K": 1.03, "600 K": 1.07}}, "dielectric_response": {"method": "Perturbation theory in r²SCAN+rVV10 by our DFT code, on a shifted 2×2×2 mesh, with the ions' part from the harmonic modes at Γ. One soft mode can dominate that part in a cell.", "known_error": "These weren't themselves checked against measurements. In 356 oxide cells both constants were a median 2% above those of a method in VASP, whose static constant erred by about 25% against measured oxides. That one was 1.6 to 1.8 times too high for five of nine films with much La or Zr, and only 0.4 to 0.6 of the four highest measured constants, those of Nb₂O₅, SrTa₂O₆, LaLuO₃ and a bismuth borate.", "electronic_dielectric_constant": 2.35, "static_dielectric_constant": 5.44, "mean_born_charges_e": {"B": 2.21, "Li": 1.07, "O": -1.61, "Si": 3.18}}, "run_times": ["r²SCAN+rVV10 relaxation, perturbation theory with a field and Allen–Feldman sums in our DFT code (100 atoms): 377 s on 16 vCPUs (AMD EPYC)."]}